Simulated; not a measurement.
{"what": "Modifying a surface, as before an etch: O replaced by 2 F, on a rearranged form of amorphous Al₂O₃ with F", "coverage": "2 exchanges in the cell, which is 1.8 per nm²", "series": "The coverage changes, through 1, 2, 3, 4 and 6 in the cell.", "method": "Plane-wave PAW DFT in our DFT code, with a smooth cutoff centred on 570 eV, a Γ-centred 2×2 mesh, a dipole correction, and Gaussian smearing of 0.02 eV, extrapolated to zero. Slabs and gases were relaxed in r²SCAN+rVV10. RPBE, rev-vdW-DF2 and HSE06 are single points on the r²SCAN+rVV10 structures and lattice, and of those only rev-vdW-DF2 has dispersion. The cell keeps the untreated lattice, so a modified layer can be strained. Energies have no zero-point, thermal or spin–orbit terms, and none is a barrier. Each slab's energy had a search for lower electronic states, spin-polarised ones included (a lighter one in HSE06). Each gas is the lowest of a few shapes, in each functional's own lowest spin, which needn't be the measured ground state.", "starting_surface": "Al₃₆F₈H₆O₅₃, over 110.9 Å². The slab was cut from a glass that the learned potential PET-MAD-S 1.6 quenched from the melt, and that r²SCAN+rVV10 relaxed to zero stress. Its lower part is held, and carries three split water molecules. That potential placed the water, and annealed the slab, and r²SCAN+rVV10 then chose among several forms. The top's F atoms took the places of the hydroxyls from four split water molecules. This is one patch of 1.1 nm² of one glass, whose sites differ from each other and from other patches'. All that, and any count in its name, describes the surface as it was first made. A further search with nothing added, on learned potentials and then in DFT, found a rearranged form, which is the start here. Its energy against the first, in eV a cell, is -1.16 in r²SCAN+rVV10, -1.45 in RPBE and -1.20 in rev-vdW-DF2. Back bonds broken: 5 Al–O and 3 Al–F. New ones: 3 Al–F and 3 Al–O. Some F has gone into the slab, down to 3.7 Å under the first form's top cation. Atoms other than H, N, O, S and halogens that lie over 1.2 Å from the first places that they best match: 1 Al (up to 1.8 Å; 1 lifted, by up to 1.6). A real surface needn't have this form.", "search": "Basin hopping with short anneals, on the learned potentials PET-MAD-XS and PET-MAD-S (1.6), which have no spin, tried 4,747 structures, with the added atoms on the surface, in its bonds and beneath it. From the lowest, 200 more were tried on another learned potential. The lowest from a search that began on the surface as it was first made was a start and a candidate too. The lowest structures from other starting surfaces were also tried here, first on a learned potential. The surface's own atoms could move, but none was added or lost beyond the exchange, which fixes only the net composition. A structure didn't count if a molecule had come off, if two like added atoms had bonded, if one lay among the held atoms, or if it stood over 6 Å above the starting top. DFT calculated 20 of them and relaxed 13, with PET-MAD-S choosing the optimiser's steps. The lowest in this cell needn't be the real surface's form, nor one that it can reach.", "known_errors": "This surface's values haven't been checked against measurements. On elemental metals, r²SCAN+rVV10 overbound 14 measured adatoms by a mean 12% of their bonds (0.41 eV), and RPBE erred by 5%. Against nine measured enthalpies of reactions among main-group gases, the bare electronic energies were off by a mean 2% (0.16 eV) in r²SCAN+rVV10, 8% in RPBE, 5% in rev-vdW-DF2 and 2% in HSE06. Against four of tungsten's fluorides, which also lack spin–orbit coupling, r²SCAN+rVV10 overbound by a mean 7% (0.9 eV). Removal energies haven't been checked against measurements, and aren't etch rates. They can jump by several eV between coverages, with how well the hole heals. Of about 1,600 whose remaining atoms another calculation also reached, a fifth were over 10% lower with the rest in its lowest known form. RPBE's removal energies can be far below the others'. In one test each on Si, TiN and HfO₂, relaxing the slabs in RPBE at its own volume raised them by 1, 5 and 19% (up to 0.65 eV), which closed under a fifth of that difference. A second search, twice as hard and from another seed, ended over 0.05 eV a cell above or below the first in 3 of 78 plain overlayers, and in 33 of 76 rebuilt layers. Those 33 differed by a median 3% of the mean reaction energy (0.04 eV), and four by over 10%. On the same structures and one k-point, VASP differed from our DFT code by a mean 0.7% in both 173 reaction energies (0.01 eV) and 100 removal energies (0.03 eV). Lower structures can still have been missed. A rebuilt layer's shift of levels depends on the structure that its search ended in, which all the methods share. In 76 such layers a second search moved it by a mean 22% (0.24 eV) in r²SCAN+rVV10, and by up to 2 eV, with a change of sign. It moved 78 plain overlayers' shifts by a mean 4%, and seven of those by 0.05 to 0.5 eV.", "lowest_structure_in_r²SCAN+rVV10": "Back bonds broken in the cell, besides those of the atoms that were exchanged: 2. Added atoms that lie beneath a neighbour: 1. Atoms other than H, N, O, S and halogens that lie over 1.2 Å from the starting places that they best match: 2 Al (up to 2.1 Å; 1 lifted by over 1.5 Å, and at most 1.8). New bonds among the surface's own atoms: 2 Al–O.", "reaction_energies_eV (negative is downhill)": [{"reaction": "O(surface) + 2 HF(g) → 2 F(surface) + H₂O(g)", "mean_from_the_starting_surface": {"r²SCAN+rVV10": -1.64, "RPBE": -1.12, "rev-vdW-DF2": -1.38, "HSE06": -1.42}, "methods_on_its_sign": "they agree", "mean_from_1_to_2_in_the_cell": {"r²SCAN+rVV10": -1.71, "RPBE": -1.0, "rev-vdW-DF2": -1.4, "HSE06": -1.41}}, {"reaction": "O(surface) + F₂(g) → 2 F(surface) + 1/2 O₂(g)", "mean_from_the_starting_surface": {"r²SCAN+rVV10": -4.78, "RPBE": -4.15, "rev-vdW-DF2": -4.38, "HSE06": -4.62}, "methods_on_its_sign": "they agree"}], "taking_off_an_atom": {"about": "The energy to take one atom of the surface into the gas, alone or with ligands from within 5 Å. PET-MAD-S ranked up to 12 unlike atoms that have enough within that reach, mostly with only their own and the nearest others, and DFT relaxed what the easiest of those left behind. That had no further search, so each value is an upper bound on its reaction's energy in this cell. A lone atom was taken from a modified site. Bonds and moves are net changes, since a like atom can drop into the hole. Only these products were tried.", "from_this_surface": [{"leaves_as": "AlF₃(g)", "its_unpaired_electrons_in_r²SCAN+rVV10": 0, "energy_eV": {"r²SCAN+rVV10": 3.31, "RPBE": 1.74, "rev-vdW-DF2": 2.77, "HSE06": 2.62}, "methods_on_the_sign": "they agree", "bonds_cut": {"Al–O": 2, "Al–F": 2}, "net_bonds_gained_by_the_rest": {"Al–O": 1}, "its_ligands": "It had 2 of its 3 ligands, and took 1 from other atoms.", "atoms_tried": 10, "largest_move_of_the_rest_Å": 1.57}]}, "the_modified_layer": {"about": "All in r²SCAN+rVV10, as means over each group. For the surface's own atoms, two numbers are the values before and after the modification. Bonds are judged by distance. A back bond joins two of the starting surface's atoms, other than H and terminal groups, and counts as broken once it's 25% longer or another atom has gone into it. ICOHP (more negative for a stronger covalent bond, and not a bond energy) and the bond order ICOBI come from our DFT code's own, still provisional projection, and compare only between bonds of the same elements. Bader's charges are left out where their basins are in doubt. Löwdin's depend on the projection, and show only trends. The starting surface already has atoms like the added ones, so which count as added, here and in the structure, goes only by matching their places, and differs from the net change. That also counts any contact that has only slipped across our limit for a bond, with hardly a move.", "added_atoms": [{"atoms": "2 F, bonded to 1 Al", "height_over_those_Å": 0.72, "Bader_charge_e": -0.89, "Löwdin_charge_e": -0.53, "F–Al": {"length_Å": 1.67, "ICOHP_eV": -7.15, "ICOBI": 0.58}}, {"atoms": "1 F, bonded to 2 Al, with at least one of those over 0.6 Å above it", "height_over_those_Å": 0.28, "Bader_charge_e": -0.9, "Löwdin_charge_e": -0.47, "F–Al": {"length_Å": 1.849, "range_Å": [1.75, 1.94], "ICOHP_eV": -5.1, "ICOBI": 0.38}}, {"atoms": "1 F, bonded to 2 Al", "height_over_those_Å": 0.7, "Bader_charge_e": -0.9, "Löwdin_charge_e": -0.46, "F–Al": {"length_Å": 1.791, "range_Å": [1.75, 1.83], "ICOHP_eV": -5.28, "ICOBI": 0.39}}], "net_change_in_the_count_of_F_atoms, by_their_bonds_to_atoms_other_than_H": {"F with 1": 1, "F with 2": 3}, "lowest_and_highest_added_atom_over_the_starting_top_Å": [-2.23, -0.25], "mean_distance_to_the_nearest_like_added_atom_Å": {"F": 3.01}, "the_surface's_atoms": [{"atoms": "2 Al, bonded to 1 F of the added atoms", "rise_Å": 0.05, "Bader_charge_e": [2.6, 2.61], "change_of_Löwdin_charge_e": 0.04, "back_bonds_an_atom": {"before": 4.0, "kept": 3.0, "lost_in_the_exchange": 1.0}, "kept_back_bonds": {"to": "F, O", "length_Å": [1.827, 1.811], "ICOHP_eV": [-5.4, -5.45], "ICOBI": [0.475, 0.474]}}, {"atoms": "1 Al, bonded to 2 F of the added atoms", "rise_Å": 0.06, "Bader_charge_e": [2.59, 2.63], "change_of_Löwdin_charge_e": 0.07, "back_bonds_an_atom": {"before": 3.0, "kept": 1.0, "lost_in_the_exchange": 2.0}, "kept_back_bonds": {"to": "O", "length_Å": [1.743, 1.77], "ICOHP_eV": [-6.26, -6.14], "ICOBI": [0.585, 0.582]}}, {"atoms": "1 lifted Al, bonded to 2 F of the added atoms", "rise_Å": 1.78, "Bader_charge_e": [2.58, 2.6], "change_of_Löwdin_charge_e": 0.14, "back_bonds_an_atom": {"before": 4.0, "kept": 2.0, "broken": 2.0}, "kept_back_bonds": {"to": "O", "length_Å": [1.755, 1.781], "ICOHP_eV": [-6.57, -5.76], "ICOBI": [0.626, 0.548]}}], "broken_back_bonds_in_the_cell": 2}, "levels_eV": {"about": "The edges are the highest filled and lowest empty levels on the mesh, from the vacuum over the top face. The whole slab's are often states of its untreated back, so the upper half's take only levels with a third or more of their weight above about the starting slab's middle, and can jump by 1 eV or more as a level crosses that share. They are a thin slab's, which may be surface states, and aren't the bulk's ionisation energy or electron affinity.", "edges": {"r²SCAN+rVV10": {"before": {"whole_slab": [-8.77, -4.01], "upper_half": [-8.82, -3.23]}, "after": {"whole_slab": [-9.06, -4.35], "upper_half": [-9.06, -3.46]}}, "HSE06": {"before": {"whole_slab": [-9.63, -3.83], "upper_half": [-9.7, -3.15]}, "after": {"whole_slab": [-9.93, -4.2], "upper_half": [-9.93, -3.42]}}}, "rise_of_the_vacuum_level_over_the_held_atoms'_potential": {"r²SCAN+rVV10": 0.39, "RPBE": 0.38, "rev-vdW-DF2": 0.37, "HSE06": 0.4}}, "other_structures": {"others_that_r²SCAN+rVV10_relaxed_to_within_0.01_to_0.2_eV_a_cell": 2, "some_with_other_sites_or_bonds (which needn't be the next lowest)": [{"r²SCAN+rVV10_energy_above_this_one_eV_a_cell": 0.17, "added_atoms": "2 F bonded to 2 Al; 1 F bonded to 1 Al; 1 F bonded to 2 Al, with at least one of those over 0.6 Å above it. Broken bonds of the surface's own: 2. New ones: 2."}, {"r²SCAN+rVV10_energy_above_this_one_eV_a_cell": 0.81, "added_atoms": "2 F bonded to 3 Al; 1 F bonded to 1 Al; 1 F bonded to 2 Al. Broken bonds of the surface's own: 0."}]}, "structure": {"about": "Relaxed in r²SCAN+rVV10, in Cartesian Å, and without its 58 deepest atoms.", "cell": [[10.363, 0.0, 0.0], [-0.074, 10.699, 0.0], [0.0, 0.0, 31.0]], "added": ["F 5.65 8.33 13.14", "F 6.99 2.78 12.73", "F 5.57 0.45 12.70", "F 10.11 1.54 11.16"], "others": ["F 9.37 2.18 13.52", "F 4.34 3.25 13.20", "Al 5.11 9.58 12.20", "Al 8.66 2.47 12.07", "Al 5.44 3.18 12.00", "F 8.89 6.61 11.83", "O 3.53 9.45 11.58", "O 6.02 4.69 11.27", "O 8.75 4.03 11.24", "F 1.02 7.93 11.17", "Al 7.64 5.51 11.06", "F 7.76 1.29 11.01", "O 3.45 6.57 10.88", "Al 2.75 8.22 10.76", "O 6.19 9.71 10.71", "O 6.54 6.96 10.67", "O 3.32 3.92 10.63", "O 5.20 2.01 10.62", "O 0.60 5.47 10.53", "Al 9.96 6.99 10.40", "Al 5.09 5.96 10.40", "Al 2.32 5.26 10.30", "Al 6.29 0.69 10.23", "O 8.81 8.55 9.96", "Al 7.03 8.41 9.87", "Al 3.73 2.49 9.76", "Al 9.75 4.34 9.72", "Al 0.66 1.29 9.69", "F 0.65 3.11 9.61", "O 0.90 10.23 9.58", "O 8.65 5.87 9.49", "O 2.44 1.39 9.40", "F 8.22 3.19 9.01", "O 2.74 8.53 8.98", "Al 10.08 9.16 8.92", "O 0.29 7.45 8.69", "Al 2.65 10.39 8.67", "O 5.21 5.79 8.66", "O 7.02 0.60 8.58", "O 2.47 5.62 8.55", "O 4.40 10.64 8.51", "F 4.39 3.23 8.35", "O 9.83 1.26 8.27"]}, "run_times": ["r²SCAN+rVV10 relaxation of the starting surface in our DFT code, with other functionals' single points, 2 runs (103 atoms): 857 to 1,030 s each on 16 vCPUs (Intel Xeon).", "r²SCAN+rVV10 relaxations of a gas in our DFT code, with other functionals' single points, 5 runs (2 to 4 atoms): 85 to 1,851 s each on 8 vCPUs (AMD EPYC).", "relaxations with the treatment undone, on the learned potential PET-MAD-S (1.6): 154 s on 16 vCPUs (AMD EPYC 9755).", "HSE06 single points in our DFT code, from r²SCAN+rVV10's states, 2 runs (101 to 103 atoms): 417 to 1,510 s each on 32 vCPUs (AMD EPYC 9755, Intel Xeon).", "basin hopping on the learned potentials PET-MAD-XS and PET-MAD-S (1.6), 3 runs (105 atoms): 1,171 to 1,888 s each on 16 vCPUs (AMD EPYC, Intel Xeon).", "random changes to structures, with no calculation: 8 s on 4 vCPUs (AMD EPYC).", "relaxations with a learned potential, and not DFT, 2 runs (105 atoms): 3 to 19 s each on one shared H100.", "r²SCAN+rVV10 relaxations of a coverage's candidates in our DFT code, with other functionals' single points (105 atoms): 1,547 s on 16 vCPUs (AMD EPYC).", "r²SCAN+rVV10 relaxations of the surfaces that products leave behind, in our DFT code, with other functionals' single points (101 atoms): 526 s on 16 vCPUs (Intel Xeon)."]}